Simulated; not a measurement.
{"formula": "CaTaRh2", "space_group": "P4/mmm", "property": "Bader charges", "method": {"name": "r²SCAN, with Bader's analysis of the density", "program": "our DFT code", "known_error": "In our tests on over 100 crystals, our DFT code's and VASP's mean charges of an element differed by 0.01 e in the median, and by about 0.3 e at most, in perchlorates, where our DFT code's match a calculation with all the electrons."}, "notes": ["A Bader charge is not an oxidation state: in a salt it's usually smaller, and in an alloy it also counts how the atoms share the space.", "Our own script averages the atoms' charges, and gives any maximum of the density on a bond between two like atoms of a non-metal or metalloid to those atoms.", "Electrons between the atoms, as in an electride, count as an atom's unless the density has a maximum there.", "The values leave out spin–orbit coupling."], "structure": {"cell": {"a": 3.157, "c": 7.345}, "sites": [["Ca", "1a", 0, 0, 0], ["Ta", "1b", 0, 0, 0.5], ["Rh", "2h", 0.5, 0.5, 0.3012]], "relaxed_in": "r²SCAN", "starting_structure": "a calculated one from the Alexandria database"}, "values": {"mean_charges_e": {"Ca": 1.29, "Ta": 1.47, "Rh": -1.38}, "mean_basin_volumes_Å3": {"Ca": 13.6, "Ta": 13.1, "Rh": 23.3}}, "ground_state": {"method": "r²SCAN", "program": "our DFT code", "energy_above_hull_meV_per_atom": 0, "magnetic_order": "none"}, "run_times": {"this_property": ["Our DFT code, r²SCAN single point with Bader charges (4 atoms, 2,890 k-points): 17 s on 4 vCPUs (AMD EPYC)."]}}